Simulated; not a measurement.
{"formula": "KPtPS4", "space_group": "I4/mcm", "property": "spin–orbit splittings at the band edges", "method": {"name": "r²SCAN with spin–orbit coupling", "program": "dft", "known_error": "In our tests on 11 semiconductors with no atom heavier than tellurium, r²SCAN's split-off energies were typically 5% under the measured ones (in Carrier and Wei, arXiv:cond-mat/0403409), while its gaps are usually too narrow, and its spin splittings have had only one test against measurement (Sakano et al., arXiv:1205.3005)."}, "notes": ["The bands, and so the gap, were made self-consistent with spin–orbit coupling, with no atom moved.", "The crystal has an inversion, which with time reversal keeps every level twofold, so no band's spins are split.", "Coordinates of k are in the reciprocal axes of the conventional cell.", "The remaining notes are on the crystal's structure and ground state.", "The gap in r²SCAN+rVV10 is typically 20 to 30% too narrow, by our tests."], "values": {"r²SCAN_gap_without_the_coupling_eV": 1.88, "r²SCAN_gap_with_the_coupling_eV": 1.85, "valence_top_at": "zone-boundary point k = (0, 0, 1)", "conduction_bottom_at": "zone-boundary point k = (0.5, 0.5, 0)", "valence_spin_splitting_meV": 0, "valence_spin_splitting_coefficient_α_eV_Å": 0, "conduction_spin_splitting_meV": 0, "conduction_spin_splitting_coefficient_α_eV_Å": 0}, "structure": {"cell": {"a": 7.72, "c": 12.427}, "sites": [["K", "4a", 0, 0, 0.25], ["Pt", "4d", 0, 0.5, 0], ["P", "4b", 0, 0.5, 0.25], ["S", "16l", 0.1414, 0.6414, 0.14]], "relaxed_in": "r²SCAN+rVV10", "starting_structure": "a calculated one, made by putting other elements into a structure from the Materials Project or the Crystallography Open Database and relaxing it with the learned potential PET-OMat"}, "ground_state": {"method": "r²SCAN+rVV10", "program": "dft", "energy_above_hull_meV_per_atom": 29, "magnetic_order": "none"}, "notes_on_the_results": {"notes": ["Without the coupling, neither edge is a threefold level that lies clear of the other bands, so no split-off energy is given."]}, "run_times": {"this_property": ["r²SCAN single point, 2 runs (14 atoms): 7 s (3×3×3 k-mesh) and 14 s (5×5×5 k-mesh) on 4 vCPUs (Intel Xeon).", "r²SCAN single point with band energies, 2 runs (14 atoms, 3×3×3 k-mesh): 7 s (bands at 7 k-points) and 11 s (bands at 30 k-points) on 4 vCPUs (AMD EPYC).", "r²SCAN+SOC single point with band energies (14 atoms, 3×3×3 k-mesh, with a search for the band edges over many further k-points): 16 s on 16 vCPUs (Intel Xeon).", "Together these used 6.9 vCPU-minutes."]}}